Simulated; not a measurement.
{"formula": "MgMoO4", "space_group": "P2/c", "property": "point defect", "of": {"defect": "interstitial H"}, "method": {"name": "DD-RSH-CAM supercell at one k-point, with the atoms held where r²SCAN left them after a search in PBEsol, and corrected for its size", "program": "VASP 6.6.1, with our DFT code for the band gap and the permittivities, and pydefect 0.10.1 for the correction", "known_error": "This sort of defect wasn't checked systematically, but donors' levels deeper than 0.1 eV were 0.4 eV from measured ones on average, and anion vacancies' 0.2 eV."}, "notes": ["Charges from +1 to −1 were calculated, in a supercell of 96 atoms whose images lie 11.0 Å apart. There, at one mean-value k-point, away from Γ, VASP relaxed twelve defect structures with PBEsol, and then, with r²SCAN, the best at each charge that the defect held. A relaxation stops, often at its first step in the second functional, once it is predicted to gain under 4 meV more in the first or 8 meV in the second, and that gain is counted. One that runs out of steps may have up to 50 meV left. The size correction (after Kumagai and Oba) uses a static permittivity of 11.3 to 19.8 by axis.", "VASP then ran DD-RSH-CAM on three of the defect's structures and on the perfect cell, with the atoms held. Those are the states that were stable in r²SCAN or might become so, and the hybrid hasn't tested any other charge. The valence-band top is the perfect cell's highest level, moved by r²SCAN's step from its k-point to the true top, and the gap of 5.1 eV is DD-RSH-CAM's by our DFT code. DD-RSH-CAM's share of exact exchange falls from 100% at short range to 22% at long range, which is the inverse of the crystal's electronic permittivity, and is half way between at 0.3 Å. Where a band edge is made of d levels whose shell isn't full, DD-RSH-CAM's gap can be far too wide: by 1 to 3 eV in the monoxides from MnO to NiO (Liu et al., 2020, J. Phys.: Condens. Matter 32, 015502). In our tests it is 0.7 eV too wide in TiO₂, whose shell is empty, and in LiCoO₂, whose cobalt has no moment, it is 6.5 eV where HSE06 gives 4.2.", "Only its likeliest places were calculated, so a lower one may have been missed. Only the nearest neighbours are listed, so longer bonds may be left out.", "The remaining notes are on the crystal's structure and ground state.", "The gap in r²SCAN is typically 20 to 30% too narrow, by our tests."], "caution": "Some of these results are doubtful; see the notes after them.", "values": {"host_band_gap_eV": 5.05, "stable_charges": [1, 0], "further_charges_may_be_stable": true, "transition_levels": [{"charges": "+1/0", "above_valence_band_eV": 3.86, "below_conduction_band_eV": 1.19}]}, "structure": {"cell": {"a": 4.691, "b": 5.701, "c": 4.884, "beta": 89.98}, "sites": [["Mg", "2e", 0, 0.177, 0.25], ["Mo", "2f", 0.5, 0.6895, 0.25], ["O", "4g", 0.2438, 0.1217, 0.5975], ["O", "4g", 0.2836, 0.3931, 0.0591]], "relaxed_in": "r²SCAN", "starting_structure": "a calculated one from the Materials Cloud three-dimensional crystals database, as copied in the data set Massive Atomic Diversity"}, "ground_state": {"method": "r²SCAN", "program": "our DFT code", "energy_above_hull_meV_per_atom": 6, "magnetic_order": "none"}, "notes_on_the_results": {"notes": ["As the Fermi level rises through the gap, the defect's charge goes from +1 to 0. (+1/0) lies 3.86 eV above the valence-band top and 1.19 eV below the conduction-band bottom. No negative state was found to be stable in the gap (but no starting structure put a second electron into the first one's distortion).", "Counting from the valence-band top, the study from r²SCAN's energies, in HSE06's gap of 3.9 eV, has (+1/0) at 3.06 eV. That puts (+1/0) 0.89 eV below HSE06's conduction-band bottom. That study's energy at a charge of 0 isn't plain r²SCAN's, whose self-interaction tends to spread a carrier. The trapped electron's energy is taken from its orbital, as calculated in the same structure without that carrier.", "At a charge of +1, it has 1 O at 1.03 Å. At a charge of 0, with one unpaired electron and 79% of the atoms' spin on one Mo, it has 1 O at 1.00 Å.", "At a charge of 0, DD-RSH-CAM leaves a force of 1.1 eV/Å, net of any in the perfect cell, on an atom, so that state might gain up to some tenths of an eV by relaxing. With self-interaction taken out, the study in r²SCAN traps an electron 0.89 eV from the conduction-band bottom, at a charge of 0. Methods can differ by half an eV or more on such a carrier, even on one structure.", "The remaining notes are on the crystal's structure and ground state.", "The crystal lies 6 meV per atom above another structure of this formula, a measured one (COD 2300504) in space group C2/m."]}, "run_times": {"this_property": ["Our DFT code, r²SCAN DFPT permittivity and Born charges with their ground state (12 atoms, 108 k-points, further k-points of its own for the field's response): 8 s on 16 vCPUs (AMD EPYC).", "Our DFT code, RPA@r²SCAN dielectric matrix at one q-point with its ground state (12 atoms, 4 k-points, 1,172 empty bands, 150 eV screening cutoff): 23 s on 16 vCPUs (Intel Xeon).", "Our DFT code, DD-RSH-CAM single point (12 atoms, 72 k-points): 32 s on 16 vCPUs (AMD EPYC).", "Our DFT code, DD-RSH-CAM's screened stand-in single point with band energies (12 atoms, 72 k-points, bands at 5 k-points): 69 s on 16 vCPUs (AMD EPYC).", "Our DFT code, r²SCAN single point (12 atoms, 72 k-points): 7 s on 4 vCPUs (AMD EPYC).", "Our DFT code, HSE06 single point with band energies (12 atoms, 72 k-points, bands at 5 k-points): 58 s on 16 vCPUs (AMD EPYC).", "Our DFT code, r²SCAN single point with band energies (12 atoms, 160 k-points, bands at 4 k-points): 10 s on 4 vCPUs (AMD EPYC).", "Our DFT code, r²SCAN DFPT Γ-point phonons, permittivity and Born charges with their ground state (12 atoms, 108 k-points, further k-points of its own for the field's response): 21 s on 16 vCPUs (Intel Xeon).", "pydefect, finite-size charge corrections, 21 runs: 2 to 4 s each on 4 vCPUs, summing to 56 s.", "Its runs, timed or not, include those on the perfect crystal, and the semilocal search for the defect's structures."]}}